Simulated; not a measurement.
{"formula": "MgGeTe2", "space_group": "R-3m", "property": "point defect", "of": {"defect": "Te on Ge's site"}, "method": {"name": "HSE06 supercell at one k-point, with the atoms held where r²SCAN+rVV10 left them after a search in PBEsol, and corrected for its size", "program": "VASP 6.6.1, with our DFT code for the band gap and the permittivities, and pydefect 0.10.1 for the correction"}, "notes": ["Only the nearest neighbours are listed, so longer bonds may be left out."], "caution": "Some of these results are doubtful; see the notes after them.", "structure": {"cell": {"a": 4.226, "c": 20.531}, "sites": [["Mg", "3a", 0, 0, 0], ["Ge", "3b", 0, 0, 0.5], ["Te", "6c", 0, 0, 0.2508]], "relaxed_in": "r²SCAN+rVV10", "starting_structure": "a calculated one from the Alexandria database"}, "values": {"host_band_gap_eV": 0.63, "stable_charges": [2, 0], "further_charges_may_be_stable": true, "transition_levels": [{"charges": "+2/0", "above_valence_band_eV": 0.11, "below_conduction_band_eV": 0.52}]}, "ground_state": {"method": "r²SCAN+rVV10", "program": "our DFT code", "energy_above_hull_meV_per_atom": 80, "magnetic_order": "none"}, "notes_on_the_results": {"notes": ["Charges from +2 to 0 were calculated, in a supercell of 48 atoms whose images lie 11.1 Å apart. There, at one mean-value k-point, away from Γ, VASP relaxed twelve defect structures with PBEsol, and then, with r²SCAN+rVV10, the best at each charge that the defect held. A relaxation stops, often at its first step in the second functional, once it is predicted to gain under 4 meV more in the first or 8 meV in the second, and that gain is counted. One that runs out of steps may have up to 50 meV left. The size correction (after Kumagai and Oba) uses a static permittivity of 61 to over 200 by axis.", "VASP then ran HSE06 on three of the defect's structures and on the perfect cell, with the atoms held. Those are the states that were stable in r²SCAN or might become so, and the hybrid hasn't tested any other charge. The valence-band top is the perfect cell's highest level, moved by r²SCAN's step from its k-point to the true top, and the gap of 0.6 eV is HSE06's by our DFT code. These values leave out spin–orbit coupling, which narrows the ground state's gap by 0.07 eV.", "As the Fermi level rises through the gap, the defect's charge goes from +2 to 0. (+2/0) lies 0.11 eV above the valence-band top and 0.52 eV below the conduction-band bottom. It takes more than one electron at once, but there the charge +1 lies 0.03 eV higher, so near that a negative U isn't shown. No negative state was found to be stable in the gap.", "Counting from the valence-band top, the study from r²SCAN+rVV10's energies, in the same gap, has (+2/+1) at 0.16 eV; (+1/0) at 0.17 eV.", "At a charge of +2, it has 6 Te at 3.00 to 3.04 Å, where Ge had 6 Te at 2.99 Å. At a charge of 0, it has 6 Te at 2.98 to 3.42 Å, where Ge had 6 Te at 2.99 Å.", "No run was made at a negative charge, since the search stops where PBEsol shows no level of the defect's own for more electrons, so such a state isn't ruled out. That near the valence-band top, and at so high a charge, (+2/0) may not lie in the gap at all, given the error of the correction for the cell's size.", "The remaining notes are on the crystal's structure and ground state.", "In r²SCAN+rVV10, a gap as narrow as this crystal's is often half the real one, or less."], "on_the_method": {"known_error": "This sort of defect wasn't checked systematically, but donors' levels deeper than 0.1 eV were 0.3 eV from measured ones on average, and anion vacancies' 0.5 eV."}}, "run_times": {"this_property": ["Our DFT code, r²SCAN single point, 2 runs (4 atoms): 5 s (108 k-points) and 5 s (392 k-points) on 4 vCPUs (AMD EPYC).", "Our DFT code, r²SCAN single point with band energies, 5 runs (4 atoms): from 5 s (242 k-points, bands at 19 k-points) to 9 s (242 k-points, bands at 150 k-points) on 4 vCPUs, summing to 33 s.", "Our DFT code, HSE06 single point with band energies (4 atoms, 196 k-points, bands at 7 k-points): 70 s on 16 vCPUs (Intel Xeon).", "Our DFT code, r²SCAN DFPT Γ-point phonons, permittivity and Born charges with their ground state (4 atoms, 196 k-points, 784-point k-mesh for the density and further k-points of its own for the field's response): 92 s on 4 vCPUs (Intel Xeon).", "Our DFT code, r²SCAN DFPT Γ-point phonons with their ground state (4 atoms, 500 k-points): 17 s on 16 vCPUs (Intel Xeon).", "pydefect, finite-size charge corrections, 10 runs: 2 to 4 s each on 4 vCPUs (AMD EPYC), summing to 25 s.", "Its runs, timed or not, include those on the perfect crystal, and the semilocal search for the defect's structures."]}}